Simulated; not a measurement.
{"formula": "MnSb4SeS6", "space_group": "C2/m", "property": "Mössbauer parameters", "of": {"nucleus": "121Sb"}, "method": {"name": "r²SCAN+rVV10", "program": "dft", "known_error": "In our tests its isomer shifts missed 16 measured ones by 0.5 mm/s on average, and its quadrupole couplings missed 83 measured ones of various elements, three of them Sb's, by 10% in the median."}, "notes": ["The parameters are for atoms at rest. Velocities are for the γ ray of 37.13 keV. The coupling is eQVzz, for the ground level's tabulated quadrupole moment Q of −543 mb (Stone, IAEA, INDC(NDS)-0833, 2021). A site's number counts its element's sites in the structure's order.", "The hyperfine field rests on the calculated magnetic order, leaves out its orbital and dipolar parts, and isn't given as a value. At Sb in Pd₂MnSb it was 15% too large (Phys. Rev. C 13, OSTI 7362589).", "The isomer shift is against InSb, from the density at the nucleus by a straight line that is fitted to the measured shifts of 16 sites. In our tests that line put InSb itself at +0.47 mm/s, and not at zero. How well it ranks similar crystals hasn't been tested.", "Spin–orbit coupling is left out, which can move the gradients at and beside Sb. In our tests it moved some heavy elements' by next to nothing, and Bi's in Bi₂Se₃ by over half.", "The gradients are those of the magnetic state, whose order, uneven filling of the orbitals or slight distortion can give a site a gradient or an asymmetry that the structure's symmetry forbids.", "The remaining notes are on the crystal's structure and ground state.", "A non-collinear magnetic order, of which none was calculated, may be lower.", "Without a U, the gap in r²SCAN+rVV10 of a compound with moments on an open d shell can be several times too narrow.", "With spin–orbit coupling a gap in r²SCAN+rVV10 is usually too narrow, so it needn't be nearer the real one than the gap without.", "r²SCAN+rVV10 can choose the wrong magnetic order, or give one to a crystal that really has none."], "values": {"sites": {"Sb1": {"isomer_shift_mm_per_s": -7.36, "quadrupole_coupling_mm_per_s": 0.99, "Vzz_1e21_V_per_m2": -2.26, "asymmetry": 0.75, "Vzz_axis": "at 30° to its shortest bond (to S)", "contact_hyperfine_field_T": null}, "Sb2": {"isomer_shift_mm_per_s": -6.35, "quadrupole_coupling_mm_per_s": 9.19, "Vzz_1e21_V_per_m2": -21.0, "asymmetry": 0.11, "Vzz_axis": "at 22° to its shortest bond (to S)", "contact_hyperfine_field_T": null}}, "mean_isomer_shift_mm_per_s": -6.86}, "structure": {"cell": {"a": 12.874, "b": 3.909, "c": 11.935, "beta": 105.19}, "sites": [["Mn", "2a", 0, 0, 0], ["Sb", "4i", 0.1269, 0, 0.4301], ["Sb", "4i", 0.3271, 0, 0.1532], ["Se", "2d", 0, 0.5, 0.5], ["S", "4i", 0.0327, 0, 0.8068], ["S", "4i", 0.2529, 0, 0.6331], ["S", "4i", 0.3502, 0, 0.9528]], "relaxed_in": "r²SCAN+rVV10", "starting_structure": "a calculated one, made by putting other elements into a structure from the Materials Project or the Crystallography Open Database and relaxing it with the learned potential PET-OMat"}, "ground_state": {"method": "r²SCAN+rVV10", "program": "dft", "energy_above_hull_meV_per_atom": 27, "magnetic_order": "antiferromagnetic"}, "notes_on_the_results": {"notes": ["At Sb1 the calculation gives a contact hyperfine field of size 2.3 T.", "At Sb2 the calculation gives a contact hyperfine field of size 7.9 T.", "By Löwdin's projections, Sb1's valence shell holds 1.90 s and 2.35 p electrons, of which the p orbital along the axis of Vzz holds 0.79 electrons, and the two across it 0.78 each on average; Sb2's valence shell holds 1.88 s and 2.34 p electrons, of which the p orbital along the axis of Vzz holds 0.88 electrons, and the two across it 0.73 each on average. These counts move charge from anions to cations, so they compare only between sites with like neighbours, and to about 0.03 electron. In our tests an imbalance of under 0.2 electron followed the gradient poorly. In a few test crystals an s electron was worth about −19 mm/s of shift, and a p electron +1."]}, "run_times": {"this_property": ["r²SCAN+rVV10 single point with electric field gradients (24 atoms, 96 k-points, spin-polarised): 54 s on 16 vCPUs (AMD EPYC).", "r²SCAN+rVV10 single point (24 atoms, 96 k-points, spin-polarised): 78 s on 16 vCPUs (AMD EPYC).", "Together these used 35 vCPU-minutes."]}}